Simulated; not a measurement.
{"formula": "CaAuIn2", "space_group": "Cmcm", "property": "dilute substitutional solute", "of": {"solute": "Mn"}, "method": {"name": "r²SCAN supercell, relaxed in a fixed cell and corrected for its strain", "program": "dft", "known_error": "In pure non-magnetic metals, plain r²SCAN missed 22 measured heats of solution by 0.13 eV on average and up to 0.5, 32 changes of volume by 0.6 Å³ and up to 3.8, with transition metals' the worst, and 18 bindings with a vacancy by 0.07 eV and up to 0.2, and all three heats at saturation were 0.3 to 0.7 eV too high; no compound was checked."}, "notes": ["One atom of Mn took the place of one of In or Au or Ca in a supercell of 48 atoms that repeats every 10.9 Å, and the atoms were relaxed in the fixed cell. Each of three unlike sites was calculated.", "The values leave out spin–orbit coupling."], "structure": {"cell": {"a": 4.581, "b": 10.864, "c": 7.6}, "sites": [["Ca", "4c", 0, 0.0749, 0.25], ["Au", "4c", 0, 0.7888, 0.25], ["In", "8f", 0, 0.3645, 0.0509]], "relaxed_in": "r²SCAN", "starting_structure": "a measured one from the Crystallography Open Database"}, "values": {"replaces": "In", "heat_of_solution_from_its_element_eV": 0.36, "chemical_potential_of_the_replaced_atom_for_that_heat_from_its_element_eV": -0.26, "heat_of_solution_at_saturation_eV": 0.49, "change_of_volume_Å3_per_solute_atom": -3.9, "solute_moment_μB": 4.3}, "ground_state": {"method": "r²SCAN", "program": "dft", "energy_above_hull_meV_per_atom": 0, "magnetic_order": "none"}, "notes_on_the_results": {"notes": ["Its heat of solution on In is 0.36 eV, counted from antiferromagnetic δ-Mn (space group Im-3m, lower in r²SCAN than its usual form). That is for the growth of the host that favours the solute most, with a chemical potential, counted from the element at 0 K, of −0.26 eV for In, in equilibrium with solid CaAuIn from the Materials Project. The heat would be 0.69 eV on Au and 0.71 eV on Ca, in the growth that favours each. So those differences needn't be site preferences. The Mn prefers the site of In to that of Ca by 0.39 eV where the host is grown poorest in In, and the site of In to that of Au by 0.16 eV where it is poorest in Au or Ca. At saturation the heat on In is 0.49 eV, with chemical potentials, counted from the elements at 0 K, of −0.13 eV for Mn and −0.26 eV for In, in equilibrium with solid CaIn₂ from the Materials Project, solid CaAuIn from the Materials Project and solid Mn₂Au from the Materials Project. The higher the heat at saturation, the less dissolves.", "With the Mn on In, relaxing moves the nearest atoms: 3 Au by 0.03 Å inwards; 2 In by 0.11 Å inwards on average; 2 Ca by 0.03 Å inwards. The Mn ends 0.18 Å off the site, and as nearest neighbours has 3 Au at 2.73 to 2.77 Å, 4 In at 2.94 to 3.29 Å and 2 Ca at 3.34 Å. By the cell's stress and the host's bulk modulus, each atom of Mn would shrink the crystal by 3.9 Å³, or 17% of a mean atom's volume. The Mn has a moment of 4.28 μB. A real solute's may fluctuate or be screened, which this calculation can't show, and its size and heat depend on it. The cell has a net moment of 4.35 μB, along the solute's.", "On Au the Mn would change the volume by +2.2 Å³, has a moment of 3.92 μB, and has 6 In at 2.79 to 2.84 Å and 3 Ca at 3.13 to 3.28 Å. On Ca it would change the volume by −8.7 Å³, has a moment of 4.49 μB, and has 3 Au at 2.86 to 3.24 Å and 10 In at 3.22 to 3.57 Å.", "No site between the atoms was calculated. Each cell was relaxed again after the Mn had been pushed 0.3 Å off its place, so that no symmetry could hold it. That gained no more than 0.02 eV. A lower form may still have been missed. Zero-point motion and the entropy of vibrations are left out."]}, "run_times": {"this_property": ["Choice of a supercell: 2 s on 16 vCPUs (AMD EPYC).", "r²SCAN single point, 9 runs: from 33 s (8 atoms, 864 k-points) to 7.3 min (48 atoms, 144 k-points, spin-polarised) on 16 vCPUs (AMD EPYC), summing to 19 min.", "r²SCAN relaxation in a fixed cell, 12 runs (48 atoms, 16 k-points): from 25 s (4 steps) to 3.0 min (spin-polarised, 5 steps) on 16 vCPUs (AMD EPYC), summing to 17 min.", "Together these used 9.7 vCPU-hours.", "Its runs, timed or not, include those on the perfect crystal, but not any shared ones behind its elements' energies and its competing phases."]}}